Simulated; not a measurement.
{"formula": "C6H3N5O6", "space_group": "Pca2_1", "property": "relaxed structure and formation energy", "method": {"name": "r²SCAN+rVV10", "program": "dft", "known_error": "On molecular and organic crystals with hydrogen in our tests, none with a Hubbard U, it put 14 formation energies 0.1 eV per atom below their measured enthalpies, and made volumes 5% too small, on average. Its competing phases and elements may have used any of our builds. Put on one zero, their energies agreed within 0.13 meV per atom in nine of ten, but about one magnetic run in fifty ended in another state."}, "notes": ["The hull is built from a list of measured and predicted phases of these elements, in the same method. Most of those were relaxed by a learned potential and then loosely by DFT, which in a few left the potential's cell as it was.", "The cohesive energy is relative to free atoms, and not to free molecules.", "An organic compound can lie far above the hull and still keep, since its bonds change only over high barriers.", "The groups are judged by their atoms' distances, and leave out bonds to metals.", "A label such as C1 counts that element's sites, in the structure's order.", "The formation energy is relative to graphite, H₂ molecules, O₂ molecules and N₂ molecules.", "Our list of phases has no other structure of this formula, so none was compared."], "caution": "Some of these results are doubtful; see the notes after them.", "structure": {"cell": {"a": 13.161, "b": 6.971, "c": 9.234}, "sites": [["C", "4a", 0.0135, 0.1413, 0], ["C", "4a", 0.0616, 0.0079, 0.0858], ["C", "4a", 0.0771, 0.4877, 0.947], ["C", "4a", 0.1508, 0.0923, 0.137], ["C", "4a", 0.1672, 0.5713, 0.9908], ["C", "4a", 0.2182, 0.4334, 0.07], ["H", "4a", 0.0326, 0.8693, 0.1168], ["H", "4a", 0.0585, 0.8588, 0.4448], ["H", "4a", 0.1964, 0.7093, 0.9579], ["O", "4a", 0.0028, 0.737, 0.8353], ["O", "4a", 0.066, 0.5478, 0.3153], ["O", "4a", 0.1335, 0.2757, 0.6075], ["O", "4a", 0.1363, 0.589, 0.6186], ["O", "4a", 0.2025, 0.8683, 0.2962], ["O", "4a", 0.2414, 0.162, 0.8201], ["N", "4a", 0, 0.5637, 0.8603], ["N", "4a", 0.0729, 0.3017, 0.9988], ["N", "4a", 0.1578, 0.2721, 0.0795], ["N", "4a", 0.1777, 0.4317, 0.6024], ["N", "4a", 0.2088, 0.0376, 0.2573]], "relaxed_in": "r²SCAN+rVV10", "before_relaxation": {"source": "a measured one from the Crystallography Open Database", "space_group": "Pca2_1", "cell": {"a": 13.323, "b": 7, "c": 9.347}, "sites": [["C", "4a", 0.0138, 0.1367, 0], ["C", "4a", 0.0615, 0.0048, 0.0862], ["C", "4a", 0.0777, 0.4803, 0.9425], ["C", "4a", 0.1505, 0.0896, 0.1345], ["C", "4a", 0.1669, 0.5643, 0.9844], ["C", "4a", 0.2171, 0.4283, 0.0654], ["H", "4a", 0.0323, 0.868, 0.1197], ["H", "4a", 0.0577, 0.8683, 0.4458], ["H", "4a", 0.1976, 0.6995, 0.9499], ["O", "4a", 0.0033, 0.7257, 0.8288], ["O", "4a", 0.0619, 0.5594, 0.3085], ["O", "4a", 0.1365, 0.2699, 0.6024], ["O", "4a", 0.1376, 0.5813, 0.6098], ["O", "4a", 0.2036, 0.8686, 0.2927], ["O", "4a", 0.2425, 0.1617, 0.8147], ["N", "4a", 0.0016, 0.5533, 0.8542], ["N", "4a", 0.0733, 0.2962, 0.996], ["N", "4a", 0.1575, 0.2674, 0.0757], ["N", "4a", 0.1795, 0.4255, 0.596], ["N", "4a", 0.2088, 0.0365, 0.2536]]}}, "values": {"formation_energy_eV_per_atom": 0.008, "energy_above_hull_meV_per_atom": 751, "cohesive_energy_eV_per_atom": 4.71, "band_gap_eV": 1.98, "gap_is_direct": true, "least_direct_gap_eV": 1.98, "density_g_per_cm3": 1.89, "volume_Å3_per_atom": 10.59, "magnetic_order": "none", "covalent_groups_of_non_metals_per_formula_unit": {"C6H3N5O6": 1}, "dimensions_of_bonding": 0, "is_polar": true, "nearest_neighbours_Å": {"C–H": 1.08, "O–N": 1.23, "C–N": 1.36, "N–N": 1.36}, "neighbours": {"C1": "1 H at 1.08 Å, 1 N at 1.36 Å and 1 C at 1.38 Å (N–C–C 107°)", "C2 and C5": "1 H at 1.08 Å and 2 C at 1.38 to 1.40 Å (C–C–C 106 to 107°)", "C3, C4 and C6": "1 C at 1.38 to 1.40 Å and 2 N at 1.36 to 1.40 Å", "H1, H2 and H3": "1 C at 1.08 Å", "O1, O2, O3, O4, O5 and O6": "1 N at 1.23 to 1.24 Å", "N1, N4 and N5": "2 O at 1.23 to 1.24 Å (125° apart) and 1 C at 1.40 Å", "N2 and N3": "1 N at 1.36 Å and 2 C at 1.36 to 1.38 Å"}, "lowest_mixture_of_other_formulas": [{"formula": "C3H3O3N3", "space_group": "C2/c", "share_of_atoms": 0.6, "formation_energy_eV_per_atom": -0.711, "structure_is_from": "the Materials Project"}, {"formula": "CO2", "space_group": "Pa-3", "share_of_atoms": 0.225, "formation_energy_eV_per_atom": -1.384, "structure_is_from": "the Materials Project"}, {"formula": "N2", "space_group": "P4_2/mnm", "share_of_atoms": 0.1, "formation_energy_eV_per_atom": -0.047, "structure_is_from": "the Materials Project"}, {"formula": "C", "share_of_atoms": 0.075}], "energy_above_that_mixture_meV_per_atom": 751}, "measured": ["The calculation began from the structure of COD 2102786 (doi:10.1107/S010876810700242X).", "Measured: volume 10.95 Å³/atom (93 K, diffraction).", "Measured: volume 10.90 Å³/atom (90 K, diffraction)."], "notes_on_the_results": {"notes": ["DFT reaches this structure both by itself and after a learned potential has taken the relaxation's first steps. No distortion of lower symmetry was looked for, except any that an order of spins or orbitals brings, so the crystal may be unstable against one.", "The strongest bonds, judged by their lengths, form separate C₆H₃O₆N₅ groups, and the shortest contact between those is H–O at 2.29 Å. Between atoms other than H it is O–N at 2.75 Å.", "No moments survive from a start with parallel spins.", "The band gap is direct, at Γ.", "In our tests on crystals of molecules, so narrow a gap in r²SCAN+rVV10 was typically 25 to 40% narrower than HSE06's, which may itself be too narrow."]}, "run_times": {"relaxation_and_ground_state": ["The learned potential PET-MAD, first guess at the structure, which DFT may not use (80 atoms): 49 s on 4 vCPUs (AMD EPYC).", "r²SCAN+rVV10 single point, 2 runs (80 atoms, 12 k-points, spin-polarised): 18 to 45 s each on 16 vCPUs.", "r²SCAN+rVV10 relaxation, 4 runs (80 atoms): from 20 s (8 k-points, 4 steps) to 88 s (12 k-points, 11 steps) on 16 vCPUs (Intel Xeon), summing to 2.9 min.", "r²SCAN+rVV10 single point with band energies, 2 runs (80 atoms, 12 k-points): 18 s (bands at 4 k-points) and 45 s (bands at 44 k-points) on 16 vCPUs (Intel Xeon).", "Together these used 82 vCPU-minutes."]}}